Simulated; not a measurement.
{"formula": "Sr3Zn4Ge4", "space_group": "Immm", "property": "plasma frequency and Fermi velocity", "method": {"name": "r²SCAN", "program": "The DFT code and BoltzTraP2 26.3.1", "known_error": "In our tests on 28 metals, its plasma frequencies missed the measured ones by 13% in the median and were mostly too high, most of all in the magnets Fe and FeSn, at 1.7 and 2.6 times the measured."}, "notes": ["BoltzTraP2 interpolated the bands from 8410 irreducible k-points. The sums over the Fermi surface are at 300 K, without spin–orbit coupling. The plasma frequency is Drude's, unscreened. All electrons are taken to have one mean free path λ, which isn't calculated. Correlations that make electrons heavier are left out."], "caution": "The crystal's structure or ground state is in some doubt; see the notes after the results.", "values": {"plasma_frequency_eV": 2.11, "rms_fermi_velocity_1e5_m_per_s": 4.26, "resistivity_times_mean_free_path_1e-16_ohm_m2": 54.6, "lowest_plasma_frequency_eV": 1.16, "highest_plasma_frequency_eV": 2.96, "resistivity_times_mean_free_path_along_best_axis_1e-16_ohm_m2": 30.5, "resistivity_times_mean_free_path_along_worst_axis_1e-16_ohm_m2": 137}, "structure": {"cell": {"a": 4.68, "b": 6.855, "c": 14.71}, "sites": [["Sr", "2a", 0, 0, 0], ["Sr", "4j", 0.5, 0, 0.3715], ["Zn", "8l", 0, 0.3105, 0.336], ["Ge", "4h", 0, 0.1838, 0.5], ["Ge", "4i", 0, 0, 0.22]], "relaxed_in": "r²SCAN", "starting_structure": "a calculated one from the Alexandria database"}, "ground_state": {"method": "r²SCAN", "program": "dft", "energy_above_hull_meV_per_atom": 64, "magnetic_order": "none"}, "notes_on_the_results": {"notes": ["The plasma frequency is 2.96 eV along a, 1.81 along b and 1.16 along c, with a root mean square of 2.11. On their own k-mesh, these sums have 0.20 states per eV and atom at the Fermi level.", "The resistivity times λ is 30.5 × 10⁻¹⁶ Ω m² along a, 67.4 along b and 137 along c, with a harmonic mean of 54.6.", "The remaining notes are on the crystal's structure and ground state.", "Another structure of this formula, one from Alexandria in space group Immm too but with its atoms arranged differently, lies 59 meV per atom below the crystal."]}, "run_times": {"this_property": ["r²SCAN single point with band energies, 15 runs (11 atoms, 192 k-points): from 7 s (bands at 65 k-points) to 55 s (bands at 2,103 k-points) on 16 vCPUs, summing to 7.2 min.", "BoltzTraP2, band interpolation and Boltzmann transport, 5 runs (11 atoms): from 3 s (5 bands, 65 irreducible k-points) to 55 s (6 bands, 2,800 irreducible k-points) on 4 vCPUs (AMD EPYC), summing to 77 s.", "BoltzTraP2, band interpolation and Boltzmann transport (11 atoms, 6 bands, 8,410 irreducible k-points): 3.6 min on 32 vCPUs (Intel Xeon).", "Together these used 3.9 vCPU-hours."]}}